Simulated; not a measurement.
{"formula": "Na5AgO4", "space_group": "C2/m", "property": "Bader charges", "method": {"name": "r²SCAN, with Bader's analysis of the density", "program": "our DFT code", "known_error": "In our tests on over 100 crystals, our DFT code's and VASP's mean charges of an element differed by 0.01 e in the median, and by about 0.3 e at most, in perchlorates, where our DFT code's match a calculation with all the electrons."}, "notes": ["A Bader charge is not an oxidation state: in a salt it's usually smaller, and in an alloy it also counts how the atoms share the space.", "Our own script averages the atoms' charges, and gives any maximum of the density on a bond between two like atoms of a non-metal or metalloid to those atoms.", "The remaining notes are on the crystal's structure and ground state.", "In our tests on oxides and fluorides of Cu or Ag that is beyond divalent, the gap in r²SCAN was typically 45 to 65% narrower than HSE06's, which may itself be too wide."], "structure": {"cell": {"a": 5.475, "b": 10.263, "c": 5.478, "beta": 108.43}, "sites": [["Na", "2a", 0, 0, 0], ["Na", "4g", 0, 0.295, 0], ["Na", "4h", 0, 0.1913, 0.5], ["Ag", "2d", 0, 0.5, 0.5], ["O", "8j", 0.2225, 0.3607, 0.7325]], "relaxed_in": "r²SCAN", "starting_structure": "a calculated one, made by putting other elements into a structure from the Materials Project or the Crystallography Open Database and relaxing it with the learned potential PET-OMat"}, "values": {"mean_charges_e": {"Na": 0.84, "Ag": 0.94, "O": -1.29}, "mean_basin_volumes_Å3": {"Na": 9.4, "Ag": 23.6, "O": 18.8}}, "ground_state": {"method": "r²SCAN", "program": "our DFT code", "energy_above_hull_meV_per_atom": 0, "magnetic_order": "none"}, "run_times": {"this_property": ["Our DFT code, r²SCAN single point with Bader charges (10 atoms, 288 k-points): 19 s on 4 vCPUs (Intel Xeon)."]}}